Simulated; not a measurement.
{"formula": "Nb2PS10", "space_group": "P2_12_12", "property": "surface energy and band edges", "of": {"face": "(0 0 1)", "termination": "S, with 2 S at 0.94 Å beneath it as cut"}, "method": {"name": "r²SCAN+rVV10 on a slab, with HSE06 for the band edges that are marked so", "program": "dft", "known_error": "In our tests on ten faces, ionisation energies were on average 0.4 eV off in HSE06 and 0.8 in r²SCAN, and up to 1.1 and 1.7 too low (MgO), and seven faces' affinities 0.3 and 0.4 eV off on average, and up to 0.9 and 1.2; the surface energy is untested."}, "notes": ["Layers, chains or molecules can stay where the learned potential left them, with forces under the limit, so the outer atoms' moves are unsure.", "The cut isn't flat, but goes round some atoms.", "The cut breaks no bond between nearest neighbours.", "The slab is bare and stoichiometric. A learned potential (PET-OMat) chose its cut and starting positions, from which r²SCAN+rVV10 relaxed it, with its middle held. A reconstruction may have been missed.", "The remaining notes are on the crystal's structure and ground state.", "The gap in r²SCAN+rVV10 is typically 20 to 30% too narrow, by our tests."], "structure": {"cell": {"a": 12.991, "b": 13.84, "c": 7.195}, "sites": [["Nb", "4c", 0.0827, 0.2457, 0.4394], ["Nb", "4c", 0.2093, 0.748, 0.4314], ["P", "4c", 0.0571, 0.6539, 0.1226], ["S", "4c", 0.0601, 0.6187, 0.3997], ["S", "4c", 0.0663, 0.8128, 0.6464], ["S", "4c", 0.0655, 0.8765, 0.3901], ["S", "4c", 0.0716, 0.5327, 0.9455], ["S", "4c", 0.0736, 0.2718, 0.0804], ["S", "4c", 0.1508, 0.357, 0.6815], ["S", "4c", 0.1704, 0.1074, 0.5959], ["S", "4c", 0.1902, 0.7238, 0.0713], ["S", "4c", 0.2001, 0.3869, 0.4196], ["S", "4c", 0.2211, 0.1325, 0.3328]], "relaxed_in": "r²SCAN+rVV10", "starting_structure": "a measured one from the Crystallography Open Database", "slab": {"atoms": 156, "thickness_A": 21.6, "surface_cell": {"a": 12.99, "b": 13.84, "gamma": 90.0}}}, "values": {"surface_energy_J_per_m2": 0.12, "cleavage_energy_meV_per_A2": 14.8, "ionisation_energy_eV": 5.38, "electron_affinity_eV": 3.73, "ionisation_energy_hse06_eV": 5.76, "electron_affinity_hse06_eV": 3.4, "gap_at_face_eV": 1.65, "tensile_surface_stress_averaged_over_directions_N_per_m": 0.1, "outer_atoms_move_out_from_slab_middle_A": {"S": 0.01}}, "ground_state": {"method": "r²SCAN+rVV10", "program": "dft", "energy_above_hull_meV_per_atom": 0, "magnetic_order": "none"}, "run_times": {"this_property": ["The learned potential PET-OMat, first guess at the structure, which DFT may not use (52 atoms): 17 s on 4 vCPUs (AMD EPYC).", "The learned potential PET-OMat, screening and relaxations of candidate slabs, 6 runs: from 12 s (at most 128 atoms) to 12 min (at most 128 atoms, 9 faces) on 16 vCPUs (AMD EPYC), summing to 35 min.", "r²SCAN+rVV10 relaxation in a fixed cell, 5 runs (cell with vacuum): from 8.9 min (52 atoms, 18 k-points, 3 steps) to 2.5 h (156 atoms, 2 k-points, 14 steps) on 16 vCPUs (AMD EPYC), summing to 4.5 h.", "r²SCAN+rVV10 relaxation in a fixed cell, 3 runs (cell with vacuum): from 21 min (156 atoms, 4 k-points, 4 steps) to 4.9 h (260 atoms, 6 k-points, 8 steps) on 32 vCPUs, summing to 6.2 h.", "r²SCAN+rVV10 single point, 9 runs: from 44 s (52 atoms, 16 k-points) to 9.5 min (52 atoms, 220 k-points) on 16 vCPUs (AMD EPYC), summing to 34 min.", "r²SCAN+rVV10 single point, 6 runs (cell with vacuum): from 6.5 min (156 atoms, 4 k-points) to 86 min (156 atoms, 20 k-points) on 32 vCPUs, summing to 3.6 h.", "r²SCAN+rVV10 single point with band energies, 2 runs (cell with vacuum): 38 min (156 atoms, 4 k-points, bands at 12 k-points) and 1.7 h (260 atoms, 15 k-points, bands at 9 k-points) on 32 vCPUs (AMD EPYC).", "r²SCAN+rVV10 single point with band energies, 2 runs (52 atoms, bands at 1 k-point): 50 s (8 k-points) and 62 s (12 k-points) on 16 vCPUs.", "HSE06 single point with band energies (52 atoms, 4 k-points, bands at 3 k-points): 5.1 min on 32 vCPUs (AMD EPYC).", "HSE06 single point, 2 runs (cell with vacuum): 9.4 min (104 atoms, 1 k-point) and 40 min (52 atoms, 6 k-points) on 16 vCPUs (AMD EPYC).", "HSE06 single point, out of memory (156 atoms, 4 k-points, cell with vacuum): 75 s on 16 vCPUs (AMD EPYC).", "Together these used 492 vCPU-hours.", "These runs were for 4 cuts of its faces together."]}}